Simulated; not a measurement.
{"film": "amorphous In–Ga–Zn oxide (In:Ga:Zn = 2:1:3)", "defect": "an oxygen vacancy", "method": "Plane-wave PAW DFT in VASP 6.6.1, with the potentials In_d, Ga_d_GW, Zn, O and H, at 450 eV, in a periodic amorphous cell of about 72 metal atoms, made self-consistent at the one k-point (¼, ¼, ¼). Each run begins with a rough one in PBEsol, which in a charged cell gives a BRMIX warning, as it starts from neutral atoms. Every run is a single point at a structure that r²SCAN relaxed in our DFT code, in a cell that a learned potential had quenched. A defect's structure is a minimum from a search about one site. It needn't be the lowest there, nor its charge the stable one. The cell has one defect for about 100 O, and a uniform background cancels any charge. Its O are matched to the perfect film's by the least movement, which also names any vacant site, and a distance from the defect is from the nearest of that site and its H. r²SCAN and LAK are meta-GGAs, and HSE06 is a screened hybrid. A quadrupole coupling, as NMR sees it, is C_Q = eQV_zz/h, where V_zz is the largest principal value in size of the electric field gradient at the nucleus, with the atoms at rest and no spin. η is that tensor's asymmetry, from 0 to 1, and near 1 the sign of C_Q means little. Q is 2.85783 for ²H, −25.58 for ¹⁷O, 772 for ¹¹⁵In, 107 for ⁷¹Ga and 122 for ⁶⁷Zn, in mb (Pyykkö, Mol. Phys. 116, 1328, 2018), the last good to 8%. The cores are frozen, so their polarisation is left out. The atoms described are any H, any hydroxyl's O, the nearest metal to any H on metal and, where electrons are trapped, the nearby metal or pair of metals whose spheres gain most s electrons in r²SCAN. Beside an H, those must also match the metals that hold the electrons in our DFT code. If that leaves no O or no metal, the most changed one is added, which is that within 4 Å whose 1s level the defect moves most, up or down. In, Ga and Zn count as bonded to O within 2.65, 2.35 and 2.5 Å, and to H within 2.45, 2.2 and 2.25, and H to O within 1.3.", "film's_making": "The film is modelled by 7 cubic, periodic and stoichiometric cells of 162 atoms, with no surface and no hydrogen of their own. A learned potential cooled each from a melt, at 10 K/ps from 1,900 to 700 K, at no pressure. 3 more of this film's cells were dropped for beginning to crystallise. r²SCAN relaxed the cells to zero pressure, though a cube keeps a shear stress of about 1 GPa, and aged them: it put a vacancy (neutral, and +2) or a proton at each O, or a hydride beside each metal atom, relaxed, undid that and relaxed again, and kept any form that was over 0.04 eV lower with no O–O or metal–metal bond. A wider search can still find lower ones. A sputtered or ALD film isn't made so, and its structure may differ.", "known_errors": "Against PySCF's r²SCAN with all electrons in 11 small molecules, the gradients at In, Ga and Zn were on average 10 to 12% too small with the usual potentials, and 2 to 4% with semicore ones, which free the next s and p shells. With either they were about 4% too small at O, and 3% too large at H. In four cells of amorphous InGaZnO₄, semicore potentials raised In's by 10%, Ga's by 9% and Zn's by 4%. No value here is corrected for that. In five defects' cells with the usual potentials, a cutoff of 600 eV or four k-points moved an element's in r²SCAN by under 1% on average. No larger cell was tried, and no second code has repeated a film.", "lab_check": "Against seven measured couplings of Zn, Ga and O in crystalline oxides and hydroxides, r²SCAN's median miss was 20%, which misses our bar of 15%, LAK's 20% and HSE06's 18%. r²SCAN's were 20 to 26% too small at three Ga, 43% at the one Zn, and up to 17% too large at three O. With semicore potentials, which we tried afterwards, its median miss was 18%. We found none at In or H, or in a film.", "series": "Quadrupole couplings: oxygen vacancies in amorphous In–Ga–Zn oxide (In:Ga:Zn = 2:1:3)", "cell": {"name": "cell 2, site 155", "atoms_with_no_defect": "In24 Ga12 Zn36 O90", "side_Å": 12.63, "film's_density_g/cm³": 6.06}, "charge": "0", "metals_about_the_vacant_site_in_the_perfect_film": "InGaZn2", "atoms_within_4_Å_of_the_defect_or_described_below,_by_their_numbers_in_this_cell,_xyz_in_Å": "the vacant site: 0.00 0.00 0.00; O 146: -1.01 1.15 -0.76; Zn 60: -0.34 1.21 1.16; In 14: 1.27 -1.02 0.63; Ga 30: 0.55 0.83 -1.74; O 128: -0.84 -1.77 -1.33; Zn 64: -2.15 -0.44 -0.95; O 83: 2.29 0.25 -1.29; O 113: -1.11 -2.46 1.62; O 133: 0.96 2.50 1.79; O 82: 1.01 2.63 -1.67; O 78: -2.19 1.61 1.95; O 103: 1.34 -3.07 -0.05; O 136: 0.18 0.18 -3.41; O 151: 1.47 -0.83 3.00; Zn 70: -1.23 3.08 -1.23; O 84: -3.42 -0.80 0.42; In 13: -0.75 -3.47 -0.18; In 1: 2.92 2.29 -0.57; Zn 37: -0.01 -2.21 3.11; O 100: -2.44 -0.34 -2.95; O 99: 3.36 -1.57 1.05", "about_this_form": ["In r²SCAN this form's highest filled level lies over the conduction edge or within 0.3 eV of it, so in a larger cell the band may take its electrons.", "The film doesn't go back once this defect is undone, so its changes include a lasting rearrangement."], "nuclei": [{"nucleus": "¹⁷O of atom 151", "is": "the most changed O within 4 Å", "neighbours_(and_how_many_O_each_metal_has)": "Ga at 1.88 Å (5 O), Zn at 2.02 Å (5 O), In at 2.21 Å (6 O), In at 2.38 Å (4 O)", "from_the_defect_Å": 3.44, "in_the_perfect_film": "Ga at 1.88 Å (4 O), Zn at 2.07 Å (4 O), Zn at 2.10 Å (4 O), In at 2.17 Å (6 O)", "moved_from_there_Å": 0.92, "in_the_perfect_film_in_r²SCAN": {"C_Q_MHz": -4.12, "η": 0.59}, "C_Q_MHz": {"r²SCAN": -3.27, "LAK": -3.2, "HSE06": -3.53}, "η": {"r²SCAN": 0.54, "LAK": 0.53, "HSE06": 0.57}}, {"nucleus": "¹¹⁵In of atom 14", "is": "a metal with a share of the trapped electrons", "neighbours": "O at 2.17, 2.20, 2.38 and 2.52 Å; nearest metal Zn at 2.80 Å", "from_the_defect_Å": 1.74, "in_the_perfect_film": "O at 2.03, 2.17, 2.17, 2.22, 2.24 and 2.39 Å; nearest metal Zn at 2.89 Å", "moved_from_there_Å": 0.77, "s_electrons_gained_in_r²SCAN": 0.23, "in_the_perfect_film_in_r²SCAN": {"C_Q_MHz": 207, "η": 0.91}, "C_Q_MHz": {"r²SCAN": -352, "LAK": -367, "HSE06": -377}, "η": {"r²SCAN": 0.51, "LAK": 0.49, "HSE06": 0.49}}, {"nucleus": "⁶⁷Zn of atom 60", "is": "a metal with a share of the trapped electrons", "neighbours": "O at 1.94, 2.03 and 2.05 Å; nearest metal In at 2.80 Å", "from_the_defect_Å": 1.71, "in_the_perfect_film": "O at 1.93, 1.99, 2.06 and 2.10 Å; nearest metal Zn at 2.97 Å", "moved_from_there_Å": 0.46, "s_electrons_gained_in_r²SCAN": 0.05, "in_the_perfect_film_in_r²SCAN": {"C_Q_MHz": -18.7, "η": 0.94}, "C_Q_MHz": {"r²SCAN": 21.1, "LAK": 21.4, "HSE06": 21.5}, "η": {"r²SCAN": 0.9, "LAK": 0.86, "HSE06": 0.89}}], "other_atoms_within_4_Å": {"columns": "the atom (and its neighbours), its distance from the defect in Å, C_Q in MHz in the perfect film in r²SCAN, the same here in r²SCAN, LAK and HSE06, and η here in r²SCAN", "rows": ["O 146 (GaZn3, was InZn3) 1.70 -1.19 -1.37 -1.42 -1.49 0.20", "Ga 30 (4 O) 2.01 -8.1 18.4 18.5 19.0 0.32", "O 128 (In2Zn, was In2Zn2) 2.37 3.46 2.34 2.11 2.59 0.40", "Zn 64 (4 O) 2.39 15.9 -16.5 -16.7 -17.1 0.97", "O 83 (In3Ga, was In2Ga) 2.64 4.49 3.07 2.93 3.19 0.20", "O 113 (InZn2, was In2Zn2) 3.15 5.68 4.02 3.72 4.31 0.70", "O 133 (Zn3) 3.22 -1.90 3.06 2.84 3.14 0.80", "O 82 (In2GaZn) 3.28 2.46 3.00 2.83 3.19 0.85", "O 78 (InGaZn2) 3.35 -2.92 -2.66 -2.57 -2.76 0.87", "O 103 (In3Ga, was In2Ga) 3.35 4.53 -2.77 -2.66 -2.78 0.14", "O 136 (InGaZn2, was GaZn2) 3.42 -3.46 -2.74 -2.63 -2.82 0.43", "Zn 70 (5 O) 3.53 30.4 -10.8 -11.1 -11.2 0.98", "O 84 (InGaZn2) 3.53 2.11 3.43 3.24 3.56 0.28", "In 13 (5 O) 3.55 366 183 182 190 0.92", "In 1 (5 O, was 6 O) 3.76 -229 145 143 154 0.66", "Zn 37 (5 O, was 4 O) 3.82 23.8 -21.9 -22.3 -23.0 0.88", "O 100 (InZn3, was InGaZn2) 3.84 -3.01 1.47 1.41 1.54 0.93", "O 99 (In2GaZn) 3.85 -1.44 0.51 0.48 0.59 0.37"]}, "run_times": ["r²SCAN ground state, with core levels and field gradients, in VASP, 2 runs (161 to 162 atoms): 826 to 1,687 s each on 16 vCPUs (AMD EPYC, Intel Xeon).", "LAK ground state, with core levels and field gradients, in VASP (161 atoms): 832 s on 16 vCPUs (AMD EPYC).", "HSE06 ground state, with core levels and field gradients, in VASP (161 atoms): 3,142 s on 16 vCPUs (AMD EPYC)."]}